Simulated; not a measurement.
{"formula": "Cu7Ga", "space_group": "Fm-3m", "property": "Bader charges", "method": {"name": "r²SCAN, with Bader's analysis of the density", "program": "our DFT code", "known_error": "In our tests on over 100 crystals, our DFT code's and VASP's mean charges of an element differed by 0.01 e in the median, and by about 0.3 e at most, in perchlorates, where our DFT code's match a calculation with all the electrons."}, "notes": ["A Bader charge is not an oxidation state: in a salt it's usually smaller, and in an alloy it also counts how the atoms share the space.", "Our own script averages the atoms' charges, and gives any maximum of the density on a bond between two like atoms of a non-metal or metalloid to those atoms.", "Electrons between the atoms, as in an electride, count as an atom's unless the density has a maximum there."], "values": {"mean_charges_e": {"Cu": -0.04, "Ga": 0.26}, "mean_basin_volumes_Å3": {"Cu": 11.7, "Ga": 12.4}}, "structure": {"cell": {"a": 7.226}, "sites": [["Cu", "4a", 0, 0, 0], ["Cu", "24d", 0, 0.25, 0.25], ["Ga", "4b", 0.5, 0.5, 0.5]], "relaxed_in": "r²SCAN", "starting_structure": "a calculated one from the Alexandria database"}, "ground_state": {"method": "r²SCAN", "program": "our DFT code", "energy_above_hull_meV_per_atom": 3, "magnetic_order": "none"}, "run_times": {"this_property": ["Our DFT code, r²SCAN single point with Bader charges (8 atoms, 1,024 k-points): 13 s on 4 vCPUs (AMD EPYC)."]}}